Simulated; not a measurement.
{"material": "Al(111) on MoO₂(−101) (tugarinovite structure)", "family": "metal films on ceramics with which they would react", "design": {"metal": "Al(111)", "substrate": "MoO2(-101)"}, "interface": "Al(111) on MoO₂(−101) (tugarinovite structure)", "metal_structure": "fcc", "model": "A clean film on a clean face, at 0 K. It is strained to a common cell with at least six of its atoms to a layer, and never to a smaller one or a multiple of that, even where the two lattices match, so it usually meets the face at many different sites. The work of adhesion is the work to part them, or twice the metal's surface energy if that is less. The contact angle follows from it by the Young–Dupré equation.", "method": "r²SCAN+rVV10 with PAW at 450 eV, in the DFT code. The learned potential PET-MAD searched for the face's reconstruction and the film's placing, and DFT relaxed the lowest that it found, with the ceramic's lower half held and the film's outer layers rigid. There is no dipole correction. Each material's crystal and surface energy, and an insulator's band edges, were calculated once beforehand, and aren't among this design's timed runs.", "check_against_measurements": {"summary": "This method failed its check. On 45 pairs that would react, changes in the work of adhesion were 1.3 J/m² from those of liquid drops, mostly read at second hand, where 0.45 was allowed and predicting none gives 0.94. Under half of the large changes had the right sign. The drops' works were divided by 0.78, for temperature. A real drop lies on the products of its reaction, while this film lies on the unreacted crystal. The angle was not scored, and the height and any barrier are unchecked.", "properties": {}}, "known_limit": "There is no Hubbard U, and no spin unless the metal is a magnet, so the oxide's metal ions at the cut face may be poorly described.", "caution": "Some of these results are doubtful; see the notes after them.", "work_of_adhesion_J_per_m2": 1.73, "work_to_part_J_per_m2": 1.73, "work_to_part_before_sides_relax_J_per_m2": 3.3, "work_to_part_by_PET_MAD_J_per_m2": 0.9, "given_back_as_sides_relax_J_per_m2": {"film": 0.44, "ceramic": 1.14}, "contact_angle_degrees": 47, "metal_surface_energy_J_per_m2": 1.03, "ceramic_surface_energy_mean_of_both_faces_J_per_m2": 2.04, "first_layer_above_highest_ceramic_atom_angstrom": 1.4, "first_layer_to_nearest_ceramic_atom": {"Al–O": {"least_angstrom": 1.75, "mean_angstrom": 2.27, "film_atoms": 15, "film_atoms_near_the_least": 10, "near_means_within_angstrom": 0.35}, "Al–Mo": {"least_angstrom": 2.75, "mean_angstrom": 3.07, "film_atoms": 15, "film_atoms_near_the_least": 7, "near_means_within_angstrom": 0.35}}, "in_the_top_angstrom_of_a_cell_of_the_bare_face": "2 O", "area_angstrom2": 108.2, "film_principal_strains": [0.0654, -0.0177], "angle_as_laid_between_film_shortest_in_plane_bond_and_face_shortest_repeat_degrees": 7.2, "k_mesh": [4, 2, 1], "crystals": ["MoO₂ is indexed in P21/c, with a = 5.522 Å, b = 4.864 Å, c = 5.625 Å, β = 120.2°, as DFT relaxed it. It started from the Materials Project's entry mp-559140, which PET-MAD relaxed first."], "structure_relaxed_by_PET_MAD": {"cell_angstrom": [[-5.561, 4.864, 0.0], [-11.121, -9.727, 0.0], [0.0, 0.0, 29.96]], "elements": ["O", "O", "O", "O", "O", "O", "O", "O", "Mo", "Mo", "Mo", "Mo", "Mo", "Mo", "Mo", "Mo", "O", "O", "O", "O", "O", "O", "O", "O", "O", "O", "O", "O", "O", "O", "O", "O", "Mo", "Mo", "Mo", "Mo", "Mo", "Mo", "Mo", "Mo", "O", "O", "O", "O", "O", "O", "O", "O", "O", "O", "O", "O", "O", "O", "O", "O", "Mo", "Mo", "Mo", "Mo", "Mo", "Mo", "Mo", "Mo", "O", "O", "O", "O", "O", "O", "O", "O", "O", "O", "O", "O", "O", "O", "O", "O", "Mo", "Mo", "Mo", "Mo", "Mo", "Mo", "Mo", "Mo", "O", "O", "O", "O", "O", "O", "O", "O", "Al", "Al", "Al", "Al", "Al", "Al", "Al", "Al", "Al", "Al", "Al", "Al", "Al", "Al", "Al", "Al", "Al", "Al", "Al", "Al", "Al", "Al", "Al", "Al", "Al", "Al", "Al", "Al", "Al", "Al", "Al", "Al", "Al", "Al", "Al", "Al", "Al", "Al", "Al", "Al", "Al", "Al", "Al", "Al", "Al", "Al", "Al", "Al", "Al", "Al", "Al", "Al", "Al", "Al", "Al", "Al", "Al", "Al", "Al", "Al"], "positions_angstrom": [[-7.016, 0.187, 5.5], [-7.016, -4.677, 5.5], [-12.577, -4.677, 5.5], [-1.455, 0.187, 5.5], [-9.915, -0.804, 5.898], [-9.915, -5.668, 5.898], [-15.475, -5.668, 5.898], [-4.354, -0.804, 5.898], [-8.405, -4.885, 6.731], [-13.966, -4.885, 6.731], [-2.845, -0.021, 6.731], [-8.405, -0.021, 6.731], [-5.792, -0.09, 6.943], [-5.792, -4.954, 6.943], [-11.353, -4.954, 6.943], [-0.232, -0.09, 6.943], [-9.891, -3.832, 7.688], [-15.452, -3.832, 7.688], [-4.331, 1.032, 7.688], [-9.891, 1.032, 7.688], [-7.152, -3.801, 7.896], [-12.713, -3.801, 7.896], [-1.591, 1.063, 7.896], [-7.152, 1.063, 7.896], [-8.482, -1.346, 8.111], [-8.482, -6.21, 8.111], [-14.042, -6.21, 8.111], [-2.921, -1.346, 8.111], [-5.812, -1.479, 8.22], [-11.373, -1.479, 8.22], [-11.373, -6.343, 8.22], [-5.812, 3.385, 8.22], [-9.785, -2.431, 9.199], [-9.785, -7.294, 9.199], [-4.225, 2.433, 9.199], [-4.225, -2.431, 9.199], [-7.316, -2.411, 9.308], [-12.876, -2.411, 9.308], [-12.876, -7.274, 9.308], [-7.316, 2.453, 9.308], [-5.739, -3.384, 10.226], [-11.3, -3.384, 10.226], [-11.3, -8.248, 10.226], [-5.739, 1.479, 10.226], [-8.6, -3.485, 10.389], [-14.161, -3.485, 10.389], [-3.039, 1.378, 10.389], [-8.6, 1.378, 10.389], [-9.937, -1.054, 10.517], [-9.937, -5.917, 10.517], [-4.377, 3.81, 10.517], [-4.377, -1.054, 10.517], [-7.229, -0.964, 10.686], [-7.24, -5.827, 10.695], [-12.797, -5.829, 10.702], [-1.675, -0.959, 10.698], [-5.671, -4.832, 11.582], [-11.235, -4.843, 11.604], [-0.118, 0.053, 11.596], [-5.666, 0.017, 11.601], [-8.734, -0.029, 11.715], [-8.743, -4.898, 11.736], [-14.31, -4.885, 11.731], [-3.175, -0.015, 11.723], [-7.153, -3.886, 12.715], [-12.714, -3.874, 12.688], [-1.609, 1.002, 12.706], [-7.141, 0.972, 12.693], [-10.031, -3.803, 12.841], [-10.046, -8.653, 12.848], [-4.486, 1.049, 12.86], [-4.47, -3.817, 12.827], [-5.813, -1.368, 12.985], [-11.392, -1.35, 12.963], [-11.424, -6.221, 13.033], [-5.843, 3.547, 13.012], [-8.593, -1.402, 13.217], [-8.649, -6.264, 13.261], [-14.234, -6.288, 13.193], [-3.08, -1.411, 13.207], [-7.085, -2.521, 13.992], [-12.657, -2.513, 13.975], [-12.696, -7.387, 14.044], [-7.13, 2.35, 13.956], [-10.163, -2.418, 14.086], [-10.222, -7.313, 14.152], [-4.639, 2.443, 14.088], [-4.588, -2.467, 14.102], [-8.566, -3.012, 15.274], [-14.136, -3.113, 15.224], [-3.153, 1.859, 15.348], [-8.564, 1.6, 15.191], [-5.878, -2.959, 15.54], [-11.446, -3.322, 15.336], [-11.519, -8.336, 15.371], [-5.995, 2.574, 15.565], [-19.93, -6.0, 17.739], [-22.873, -2.312, 17.41], [-20.014, -3.283, 17.147], [-22.461, -8.013, 17.376], [-25.176, -3.803, 16.929], [-22.577, -5.043, 17.712], [-23.924, -10.511, 17.689], [-26.818, -5.812, 17.645], [-25.301, -8.207, 17.063], [-25.2, -12.938, 17.024], [-28.047, -8.271, 17.161], [-26.628, -10.637, 17.549], [-28.114, -13.049, 17.181], [-32.028, -10.254, 17.846], [-29.367, -10.64, 17.64], [-20.933, -4.812, 19.932], [-18.301, -5.783, 19.88], [-21.327, -2.001, 19.964], [-23.175, -6.791, 19.794], [-20.579, -7.762, 19.812], [-23.563, -3.817, 19.9], [-25.395, -8.727, 19.851], [-22.737, -9.644, 19.913], [-25.691, -5.798, 19.979], [-27.724, -10.629, 19.946], [-25.112, -11.648, 19.864], [-28.006, -7.679, 19.877], [-29.861, -12.635, 19.691], [-27.33, -13.553, 19.921], [-30.305, -9.629, 19.929], [-21.927, -3.466, 22.157], [-19.332, -4.439, 22.157], [-16.737, -5.412, 22.157], [-24.151, -5.412, 22.157], [-21.556, -6.384, 22.157], [-18.961, -7.357, 22.157], [-26.376, -7.357, 22.157], [-23.781, -8.33, 22.157], [-21.186, -9.302, 22.157], [-28.6, -9.302, 22.157], [-26.005, -10.275, 22.157], [-23.41, -11.248, 22.157], [-30.824, -11.248, 22.157], [-28.229, -12.221, 22.157], [-25.634, -13.193, 22.157], [-19.95, -6.06, 24.46], [-22.916, -2.169, 24.46], [-20.321, -3.142, 24.46], [-22.174, -8.005, 24.46], [-25.14, -4.114, 24.46], [-22.545, -5.087, 24.46], [-24.398, -9.951, 24.46], [-27.364, -6.06, 24.46], [-24.769, -7.033, 24.46], [-26.623, -11.896, 24.46], [-29.588, -8.005, 24.46], [-26.993, -8.978, 24.46], [-28.847, -13.842, 24.46], [-31.813, -9.951, 24.46], [-29.218, -10.924, 24.46]]}, "structure_relaxed_by_DFT": {"cell_angstrom": [[-5.561, 4.864, 0.0], [-11.121, -9.727, 0.0], [0.0, 0.0, 29.96]], "elements": ["O", "O", "O", "O", "O", "O", "O", "O", "Mo", "Mo", "Mo", "Mo", "Mo", "Mo", "Mo", "Mo", "O", "O", "O", "O", "O", "O", "O", "O", "O", "O", "O", "O", "O", "O", "O", "O", "Mo", "Mo", "Mo", "Mo", "Mo", "Mo", "Mo", "Mo", "O", "O", "O", "O", "O", "O", "O", "O", "O", "O", "O", "O", "O", "O", "O", "O", "Mo", "Mo", "Mo", "Mo", "Mo", "Mo", "Mo", "Mo", "O", "O", "O", "O", "O", "O", "O", "O", "O", "O", "O", "O", "O", "O", "O", "O", "Mo", "Mo", "Mo", "Mo", "Mo", "Mo", "Mo", "Mo", "O", "O", "O", "O", "O", "O", "O", "O", "Al", "Al", "Al", "Al", "Al", "Al", "Al", "Al", "Al", "Al", "Al", "Al", "Al", "Al", "Al", "Al", "Al", "Al", "Al", "Al", "Al", "Al", "Al", "Al", "Al", "Al", "Al", "Al", "Al", "Al", "Al", "Al", "Al", "Al", "Al", "Al", "Al", "Al", "Al", "Al", "Al", "Al", "Al", "Al", "Al", "Al", "Al", "Al", "Al", "Al", "Al", "Al", "Al", "Al", "Al", "Al", "Al", "Al", "Al", "Al"], "positions_angstrom": [[-7.016, 0.187, 5.5], [-7.016, -4.677, 5.5], [-12.577, -4.677, 5.5], [-1.455, 0.187, 5.5], [-9.915, -0.804, 5.898], [-9.915, -5.668, 5.898], [-15.475, -5.668, 5.898], [-4.354, -0.804, 5.898], [-8.405, -4.885, 6.731], [-13.966, -4.885, 6.731], [-2.845, -0.021, 6.731], [-8.405, -0.021, 6.731], [-5.792, -0.09, 6.943], [-5.792, -4.954, 6.943], [-11.353, -4.954, 6.943], [-0.232, -0.09, 6.943], [-9.891, -3.832, 7.688], [-15.452, -3.832, 7.688], [-4.331, 1.032, 7.688], [-9.891, 1.032, 7.688], [-7.152, -3.801, 7.896], [-12.713, -3.801, 7.896], [-1.591, 1.063, 7.896], [-7.152, 1.063, 7.896], [-8.482, -1.346, 8.111], [-8.482, -6.21, 8.111], [-14.042, -6.21, 8.111], [-2.921, -1.346, 8.111], [-5.812, -1.479, 8.22], [-11.373, -1.479, 8.22], [-11.373, -6.343, 8.22], [-5.812, 3.385, 8.22], [-9.785, -2.431, 9.199], [-9.785, -7.294, 9.199], [-4.225, 2.433, 9.199], [-4.225, -2.431, 9.199], [-7.316, -2.411, 9.308], [-12.876, -2.411, 9.308], [-12.876, -7.274, 9.308], [-7.316, 2.453, 9.308], [-5.739, -3.384, 10.226], [-11.3, -3.384, 10.226], [-11.3, -8.248, 10.226], [-5.739, 1.479, 10.226], [-8.6, -3.485, 10.389], [-14.161, -3.485, 10.389], [-3.039, 1.378, 10.389], [-8.6, 1.378, 10.389], [-9.937, -1.054, 10.517], [-9.937, -5.917, 10.517], [-4.377, 3.81, 10.517], [-4.377, -1.054, 10.517], [-7.23, -0.965, 10.692], [-7.23, -5.834, 10.706], [-12.789, -5.841, 10.711], [-1.674, -0.979, 10.704], [-5.658, -4.813, 11.584], [-11.224, -4.823, 11.6], [-0.112, 0.036, 11.591], [-5.67, 0.054, 11.588], [-8.738, -0.021, 11.741], [-8.748, -4.886, 11.745], [-14.313, -4.894, 11.744], [-3.187, -0.023, 11.742], [-7.163, -3.822, 12.592], [-12.733, -3.83, 12.552], [-1.625, 0.992, 12.586], [-7.179, 0.962, 12.688], [-10.015, -3.722, 12.726], [-10.034, -8.589, 12.698], [-4.48, 1.104, 12.763], [-4.444, -3.755, 12.744], [-5.821, -1.331, 12.953], [-11.413, -1.272, 13.025], [-11.42, -6.166, 13.056], [-5.829, 3.541, 13.041], [-8.657, -1.375, 13.212], [-8.678, -6.234, 13.234], [-14.244, -6.258, 13.232], [-3.066, -1.402, 13.204], [-7.09, -2.486, 13.963], [-12.665, -2.505, 13.954], [-12.664, -7.389, 14.009], [-7.092, 2.392, 14.034], [-10.247, -2.398, 14.122], [-10.253, -7.327, 14.136], [-4.66, 2.42, 14.163], [-4.682, -2.418, 14.119], [-8.575, -3.314, 14.992], [-14.182, -3.554, 14.815], [-3.111, 1.322, 14.931], [-8.676, 1.385, 15.133], [-5.914, -3.724, 15.041], [-11.471, -3.838, 14.863], [-11.491, -8.778, 14.924], [-5.859, 1.019, 15.236], [-19.978, -6.895, 16.489], [-22.91, -2.682, 16.634], [-19.854, -4.048, 16.618], [-22.383, -8.759, 16.782], [-25.146, -4.874, 16.291], [-22.504, -5.511, 16.115], [-24.036, -11.003, 16.789], [-27.062, -6.478, 16.869], [-25.194, -8.496, 16.725], [-25.168, -13.539, 16.547], [-28.0, -8.944, 16.586], [-26.61, -11.156, 16.776], [-28.057, -13.578, 16.678], [-31.952, -10.945, 16.879], [-29.34, -11.24, 16.745], [-21.034, -5.473, 18.821], [-18.455, -6.461, 18.984], [-21.387, -2.685, 19.026], [-23.199, -7.439, 18.951], [-20.598, -8.411, 18.865], [-23.601, -4.517, 18.762], [-25.511, -9.521, 19.096], [-22.797, -10.321, 19.09], [-25.708, -6.51, 19.067], [-27.785, -11.401, 19.083], [-25.132, -12.325, 19.015], [-28.051, -8.343, 19.12], [-29.855, -13.301, 18.981], [-27.311, -14.356, 19.089], [-30.282, -10.287, 19.065], [-21.988, -4.19, 21.278], [-19.393, -5.163, 21.278], [-16.798, -6.135, 21.278], [-24.212, -6.135, 21.278], [-21.618, -7.108, 21.278], [-19.022, -8.081, 21.278], [-26.437, -8.081, 21.278], [-23.842, -9.054, 21.278], [-21.247, -10.026, 21.278], [-28.661, -10.026, 21.278], [-26.066, -10.999, 21.278], [-23.471, -11.972, 21.278], [-30.885, -11.972, 21.278], [-28.29, -12.944, 21.278], [-25.695, -13.917, 21.278], [-20.011, -6.784, 23.582], [-22.977, -2.893, 23.582], [-20.382, -3.866, 23.582], [-22.235, -8.729, 23.582], [-25.201, -4.838, 23.582], [-22.606, -5.811, 23.582], [-24.46, -10.675, 23.582], [-27.425, -6.784, 23.582], [-24.83, -7.756, 23.582], [-26.684, -12.62, 23.582], [-29.65, -8.729, 23.582], [-27.055, -9.702, 23.582], [-28.908, -14.566, 23.582], [-31.874, -10.675, 23.582], [-29.279, -11.648, 23.582]]}, "notes_on_the_results": {"warnings": ["The first layer's atoms have moved sideways against one another by 0.8 Å in rms, so that layer has turned or rearranged under the rest of the film, and the results are for that structure. In PET-MAD this placing takes 0.90 J/m² to part, against a median of 0.88 for all 16.", "By PET-MAD's energies of known phases, these two would react, by 1.23 eV an atom. This is their contact before any new phase has grown."]}, "run_times": ["search of a film's placings with PET-MAD (156 atoms): 188 s on 16 vCPUs (AMD EPYC).", "r²SCAN+rVV10 relaxation of a slab, 7 runs (60 to 156 atoms): 41 to 2,383 s each on 16 vCPUs (Intel Xeon)."]}